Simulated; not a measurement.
{"formula": "BaCa2LaCu", "space_group": "P4/mmm", "property": "relaxed structure and formation energy", "method": {"name": "r²SCAN", "program": "dft", "known_error": "On alloys and other crystals with few anions or none in our tests, it missed measured formation enthalpies by 0.05 eV per atom and volumes by 1.5% on average. Its competing phases and elements may have used any of our builds. Put on one zero, their energies agreed within 0.13 meV per atom in nine of ten, but about one magnetic run in fifty ended in another state."}, "notes": ["A learned potential took the relaxation's first steps, and DFT finished it. No distortion of lower symmetry was looked for, except any that an order of spins or orbitals brings, so the crystal may be unstable against one.", "The hull is built from a list of measured and predicted phases of these elements, in the same method. Most of those were relaxed by a learned potential and then loosely by DFT, which in a few left the potential's cell as it was.", "In our tests the cohesive energies of 22 transition metals missed by 0.4 eV per atom on average, and a compound carries its elements' errors in proportion.", "The states at the Fermi level are averaged over about 0.1 eV.", "Our list of phases has no other structure of this formula, so none was compared."], "values": {"formation_energy_eV_per_atom": 0.028, "energy_above_hull_meV_per_atom": 93, "cohesive_energy_eV_per_atom": 2.78, "band_gap_eV": 0.0, "states_at_fermi_level_per_eV_per_atom": 1.11, "unenhanced_sommerfeld_coefficient_mJ_per_K2_per_mol_of_atoms": 2.63, "density_g_per_cm3": 3.52, "volume_Å3_per_atom": 39.61, "magnetic_order": "none", "dimensions_of_bonding": 3, "is_polar": false, "nearest_neighbours_Å": {"La–Cu": 2.81, "Ca–Cu": 2.97, "Ba–Ca": 4.09}, "neighbours": {"Ba": "8 Ca at 4.09 Å and 4 La at 4.20 Å [cuboctahedron]", "Ca": "2 Cu at 2.97 Å (180° apart), 4 Ba at 4.09 Å and 4 La at 4.09 Å", "La": "2 Cu at 2.81 Å (180° apart), 8 Ca at 4.09 Å and 4 Ba at 4.20 Å", "Cu": "2 La at 2.81 Å and 4 Ca at 2.97 Å"}, "lowest_mixture_of_other_formulas": [{"formula": "LaCu", "space_group": "Pnma", "share_of_atoms": 0.4, "formation_energy_eV_per_atom": -0.162, "structure_is_from": "the Materials Project"}, {"formula": "Ca", "share_of_atoms": 0.4}, {"formula": "Ba", "share_of_atoms": 0.2}], "energy_above_that_mixture_meV_per_atom": 93}, "structure": {"cell": {"a": 5.939, "c": 5.615}, "sites": [["Ba", "1a", 0, 0, 0], ["Ca", "2e", 0, 0.5, 0.5], ["La", "1c", 0.5, 0.5, 0], ["Cu", "1d", 0.5, 0.5, 0.5]], "relaxed_in": "r²SCAN", "before_relaxation": {"source": "a calculated one from the Alexandria database", "space_group": "P4/mmm", "cell": {"a": 5.91, "c": 5.663}, "sites": [["Ba", "1a", 0, 0, 0], ["Ca", "2e", 0, 0.5, 0.5], ["La", "1c", 0.5, 0.5, 0], ["Cu", "1d", 0.5, 0.5, 0.5]]}}, "notes_on_the_results": {"notes": ["The formation energy is relative to bcc Ba, fcc Ca, double hcp La and fcc Cu.", "No lower state came from starting with parallel or opposed spins."]}, "run_times": {"relaxation_and_ground_state": ["The learned potential PET-MAD, first guess at the structure, which DFT may not use (5 atoms): 15 s on 4 vCPUs (AMD EPYC).", "r²SCAN single point, 11 runs: from 9 s (5 atoms, 180 k-points, light settings) to 35 s (10 atoms, 5×5×5 k-mesh, spin-polarised, light settings) on 4 vCPUs, summing to 3.5 min.", "r²SCAN single point (10 atoms, 128 k-points, spin-polarised, light settings): 72 s on 16 vCPUs (Intel Xeon).", "r²SCAN relaxation, 2 runs (5 atoms, 5 steps): 23 s (200 k-points) and 36 s (432 k-points) on 4 vCPUs (Intel Xeon).", "r²SCAN single point with band energies (5 atoms, 250 k-points, bands at 115 k-points): 18 s on 4 vCPUs (Intel Xeon).", "Together these used 39 vCPU-minutes."]}}